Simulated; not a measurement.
{"formula": "Y2GaTe", "space_group": "Cmcm", "property": "magnetic moments under pressure", "method": {"name": "r²SCAN+rVV10, from cells of slightly less and more volume with the shape and atoms relaxed, at 0 K", "program": "dft", "known_error": "In our tests of r²SCAN on three strongly magnetic metals, the net moment's fall with pressure was within 12% of the measured one in two of them, but three times too small in YFe₂, and in 29 crystals whose d ln m/d ln V was 1 or more, another meta-GGA found no magnetic order in half, and typically differed by a factor of two in the rest."}, "notes": ["The values leave out spin–orbit coupling."], "caution": "The crystal's structure or ground state is in some doubt; see the notes after the results.", "values": {"log_moment_slope_with_log_volume": null, "hydrostatic_bulk_modulus_GPa": 68.8}, "structure": {"cell": {"a": 4.343, "b": 23.221, "c": 4.157}, "sites": [["Y", "4c", 0, 0.0613, 0.25], ["Y", "4c", 0, 0.334, 0.25], ["Ga", "4c", 0, 0.4632, 0.25], ["Te", "4c", 0, 0.1941, 0.25]], "relaxed_in": "r²SCAN+rVV10", "starting_structure": "a calculated one from the Alexandria database"}, "ground_state": {"method": "r²SCAN+rVV10", "program": "dft", "energy_above_hull_meV_per_atom": 3, "magnetic_order": "ferromagnetic", "kind_of_order_is_decided_in_this_method": false}, "notes_on_the_results": {"notes": ["With 2% less and more volume (steps of 0.02 in ln V), and the shape and atoms relaxed, in the same magnetic order, the pressure changes by +1.44 and −1.32 GPa, which is a bulk modulus of 68.8 GPa. Each 1% of volume changes a by 0.31%, b by 0.35% and c by 0.33%.", "The moments are too weak for a slope, at 0.032 μB per atom. From the squeezed cell to the stretched one, the integral of the spin density's size is 0.027, 0.032 and 0.039 μB per atom.", "The remaining notes are on the crystal's structure and ground state.", "DFT often gives a metal weak moments that the real one lacks, so this one's may not be real."]}, "run_times": {"this_property": ["r²SCAN+rVV10 relaxation in a fixed cell, 9 runs (8 atoms, 480 k-points, spin-polarised): from 36 s (3 steps) to 95 s (4 steps) on 16 vCPUs (AMD EPYC), summing to 9.7 min."]}}